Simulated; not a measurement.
{"film": "amorphous In–Ga–Zn oxide (In:Ga:Zn = 1:4:1)", "defect": "one H in an oxygen vacancy", "method": "Plane-wave PAW DFT in VASP 6.6.1, with the potentials In_d, Ga_d_GW, Zn, O and H, at 450 eV, in a periodic amorphous cell of about 72 metal atoms, made self-consistent at the one k-point (¼, ¼, ¼). Each run begins with a rough one in PBEsol, which in a charged cell gives a BRMIX warning, as it starts from neutral atoms. Every run is a single point at a structure that r²SCAN relaxed in our DFT code, in a cell that a learned potential had quenched. A defect's structure is a minimum from a search about one site. It needn't be the lowest there, nor its charge the stable one. The cell has one defect for about 100 O, and a uniform background cancels any charge. Its O are matched to the perfect film's by the least movement, which also names any vacant site, and a distance from the defect is from the nearest of that site and its H. r²SCAN and LAK are meta-GGAs, and HSE06 is a screened hybrid. A quadrupole coupling, as NMR sees it, is C_Q = eQV_zz/h, where V_zz is the largest principal value in size of the electric field gradient at the nucleus, with the atoms at rest and no spin. η is that tensor's asymmetry, from 0 to 1, and near 1 the sign of C_Q means little. Q is 2.85783 for ²H, −25.58 for ¹⁷O, 772 for ¹¹⁵In, 107 for ⁷¹Ga and 122 for ⁶⁷Zn, in mb (Pyykkö, Mol. Phys. 116, 1328, 2018), the last good to 8%. The cores are frozen, so their polarisation is left out. The atoms described are any H, any hydroxyl's O, the nearest metal to any H on metal and, where electrons are trapped, the nearby metal or pair of metals whose spheres gain most s electrons in r²SCAN. Beside an H, those must also match the metals that hold the electrons in our DFT code. If that leaves no O or no metal, the most changed one is added, which is that within 4 Å whose 1s level the defect moves most, up or down. In, Ga and Zn count as bonded to O within 2.65, 2.35 and 2.5 Å, and to H within 2.45, 2.2 and 2.25, and H to O within 1.3.", "film's_making": "The film is modelled by 8 cubic, periodic and stoichiometric cells of 174 atoms, with no surface and no hydrogen of their own. A learned potential cooled each from a melt, at 10 K/ps from 1,900 to 700 K, at no pressure. r²SCAN relaxed the cells to zero pressure, though a cube keeps a shear stress of about 1 GPa, and aged them: it put a vacancy (neutral, and +2) or a proton at each O, or a hydride beside each metal atom, relaxed, undid that and relaxed again, and kept any form that was over 0.04 eV lower with no O–O or metal–metal bond. A wider search can still find lower ones. A sputtered or ALD film isn't made so, and its structure may differ.", "known_errors": "Against PySCF's r²SCAN with all electrons in 11 small molecules, the gradients at In, Ga and Zn were on average 10 to 12% too small with the usual potentials, and 2 to 4% with semicore ones, which free the next s and p shells. With either they were about 4% too small at O, and 3% too large at H. In four cells of amorphous InGaZnO₄, semicore potentials raised In's by 10%, Ga's by 9% and Zn's by 4%. No value here is corrected for that. In five defects' cells with the usual potentials, a cutoff of 600 eV or four k-points moved an element's in r²SCAN by under 1% on average. No larger cell was tried, and no second code has repeated a film.", "lab_check": "Against seven measured couplings of Zn, Ga and O in crystalline oxides and hydroxides, r²SCAN's median miss was 20%, which misses our bar of 15%, LAK's 20% and HSE06's 18%. r²SCAN's were 20 to 26% too small at three Ga, 43% at the one Zn, and up to 17% too large at three O. With semicore potentials, which we tried afterwards, its median miss was 18%. We found none at In or H, or in a film.", "series": "Quadrupole couplings: single H atoms in oxygen vacancies in amorphous In–Ga–Zn oxide (In:Ga:Zn = 1:4:1)", "cell": {"name": "cell 1, site 78", "atoms_with_no_defect": "In12 Ga48 Zn12 O102", "side_Å": 12.91, "film's_density_g/cm³": 5.53}, "charge": "−1", "hydrogen_is": "H on metal", "metals_about_the_vacant_site_in_the_perfect_film": "InGa2", "atoms_within_4_Å_of_the_defect_or_described_below,_by_their_numbers_in_this_cell,_xyz_in_Å": "the vacant site: -1.21 -1.23 -1.05; H 173: 0.00 0.00 0.00; Ga 39: -0.07 -2.23 -0.79; Ga 17: -1.27 0.85 -0.18; In 11: -2.58 -1.77 -1.59; O 99: 1.70 -1.48 -0.46; O 130: -3.02 0.26 -0.08; O 155: 0.77 -0.79 2.39; O 85: -1.42 1.70 1.46; O 83: -1.03 1.76 -1.76; O 72: -0.59 -3.16 0.86; Ga 47: 2.25 -0.96 1.32; Zn 70: -0.35 0.66 2.82; O 138: -3.57 -2.42 0.27; O 101: 0.26 -3.53 -2.22; Ga 28: 0.68 1.80 -2.41; O 142: -3.96 -0.57 -2.63; O 143: 1.36 0.13 -2.95; O 165: -2.99 -3.65 -2.54; Ga 21: -2.39 -3.08 1.48; O 104: 2.08 2.28 -1.33; Ga 30: 2.57 -0.94 -2.08; O 89: -1.69 -1.75 -4.41; O 164: 3.19 0.74 1.16; Zn 65: -0.24 -2.96 -4.02; Ga 40: 2.54 2.57 0.58; Zn 63: -3.18 0.80 2.00; Zn 71: 0.07 -2.53 2.89; O 146: 0.96 3.70 0.43", "about_this_form": ["Its H is bonded as at charge +1, and metals nearby trap the two further electrons. Except in Ga-rich films with no In, such forms nearly always lie over their site's form at +1 in HSE06, even with the Fermi level at the conduction edge."], "nuclei": [{"nucleus": "²H of atom 173", "is": "an H on metal", "neighbours_(and_how_many_O_each_metal_has)": "Ga at 1.54 Å (3 O); nearest O at 2.31 and 2.63 Å", "C_Q_MHz": {"r²SCAN": 0.079, "LAK": 0.083, "HSE06": 0.079}, "η": {"r²SCAN": 0.09, "LAK": 0.08, "HSE06": 0.09}}, {"nucleus": "¹⁷O of atom 101", "is": "the most changed O within 4 Å", "neighbours_(and_how_many_O_each_metal_has)": "Ga at 1.83 Å (4 O), Zn at 1.95 Å (4 O), Ga at 1.96 Å (3 O)", "from_the_defect_Å": 2.96, "in_the_perfect_film": "Ga at 1.84 Å (4 O), Ga at 1.89 Å (4 O), Zn at 1.96 Å (4 O)", "moved_from_there_Å": 0.07, "in_the_perfect_film_in_r²SCAN": {"C_Q_MHz": 6.57, "η": 0.6}, "C_Q_MHz": {"r²SCAN": 6.23, "LAK": 5.9, "HSE06": 6.37}, "η": {"r²SCAN": 0.5, "LAK": 0.5, "HSE06": 0.52}}, {"nucleus": "⁷¹Ga of atom 17", "is": "the nearest metal to an H on metal", "neighbours": "O at 1.84, 1.85 and 1.85 Å; H at 1.54 Å; nearest metal Zn at 2.90 Å", "from_the_defect_Å": 1.54, "in_the_perfect_film": "O at 1.82, 1.84, 1.84 and 1.85 Å; nearest metal Zn at 2.92 Å", "moved_from_there_Å": 0.52, "in_the_perfect_film_in_r²SCAN": {"C_Q_MHz": 19.6, "η": 0.04}, "C_Q_MHz": {"r²SCAN": 23.7, "LAK": 23.6, "HSE06": 24.2}, "η": {"r²SCAN": 0.89, "LAK": 0.88, "HSE06": 0.88}}, {"nucleus": "¹¹⁵In of atom 11", "is": "a metal with a share of the trapped electrons", "neighbours": "O at 2.10, 2.14, 2.21 and 2.57 Å; nearest metal Ga at 2.67 Å", "from_the_defect_Å": 1.56, "in_the_perfect_film": "O at 2.05, 2.06, 2.07, 2.21 and 2.46 Å; nearest metal Ga at 3.18 Å", "moved_from_there_Å": 0.7, "s_electrons_gained_in_r²SCAN": 0.13, "in_the_perfect_film_in_r²SCAN": {"C_Q_MHz": 197, "η": 0.56}, "C_Q_MHz": {"r²SCAN": -292, "LAK": -306, "HSE06": -312}, "η": {"r²SCAN": 0.45, "LAK": 0.42, "HSE06": 0.43}}, {"nucleus": "⁷¹Ga of atom 39", "is": "a metal with a share of the trapped electrons", "neighbours": "O at 1.96, 1.96 and 1.96 Å; nearest metal In at 2.67 Å", "from_the_defect_Å": 1.53, "in_the_perfect_film": "O at 1.84, 1.89, 1.89 and 1.89 Å; nearest metal Ga at 3.01 Å", "moved_from_there_Å": 0.32, "s_electrons_gained_in_r²SCAN": 0.12, "in_the_perfect_film_in_r²SCAN": {"C_Q_MHz": -7.4, "η": 0.38}, "C_Q_MHz": {"r²SCAN": -16.9, "LAK": -18.6, "HSE06": -17.5}, "η": {"r²SCAN": 0.31, "LAK": 0.28, "HSE06": 0.32}}], "other_atoms_within_4_Å": {"columns": "the atom (and its neighbours), its distance from the defect in Å, C_Q in MHz in the perfect film in r²SCAN, the same here in r²SCAN, LAK and HSE06, and η here in r²SCAN", "rows": ["O 99 (Ga3) 2.30 6.56 7.17 6.85 7.35 0.15", "O 130 (In2GaZn, was InGaZn) 2.54 3.16 -3.99 -3.82 -4.18 0.64", "O 155 (GaZn2) 2.63 5.53 5.86 5.47 6.01 0.41", "O 85 (InGaZn2) 2.65 -3.23 2.29 2.19 2.38 0.54", "O 83 (InGa2) 2.69 5.58 4.41 4.06 4.65 0.57", "O 72 (Ga3Zn) 2.77 -4.29 -3.35 -3.24 -3.46 0.79", "Ga 47 (4 O) 2.77 18.0 16.1 16.1 16.8 0.66", "Zn 70 (4 O) 2.91 -22.5 -21.9 -22.2 -23.1 0.76", "O 138 (InGa2) 2.95 6.41 6.15 5.82 6.34 0.44", "Ga 28 (4 O) 3.08 18.5 19.9 20.1 20.4 0.39", "O 142 (In2Ga) 3.24 5.09 5.55 5.12 5.81 0.27", "O 143 (Ga3) 3.25 4.15 4.26 3.97 4.42 0.61", "O 165 (In2Ga) 3.35 5.91 5.67 5.32 5.86 0.60", "Ga 21 (4 O) 3.35 -12.6 14.3 14.3 14.8 0.91", "O 104 (Ga3) 3.36 5.44 5.43 5.21 5.55 0.30", "Ga 30 (4 O) 3.44 10.2 4.4 4.3 4.5 0.95", "O 89 (InGaZn) 3.44 4.65 3.96 3.78 4.06 0.53", "O 164 (Ga3Zn) 3.48 2.86 3.70 3.50 3.87 0.20", "Zn 65 (4 O) 3.57 33.5 30.9 31.7 31.4 0.39", "Ga 40 (5 O) 3.65 26.5 23.7 23.6 24.4 0.27", "Zn 63 (5 O) 3.84 8.8 -16.5 -17.0 -17.0 0.55", "Zn 71 (4 O) 3.84 33.3 29.3 29.9 30.1 0.73", "O 146 (InGa2) 3.85 7.09 6.98 6.59 7.18 0.14"]}, "run_times": ["r²SCAN ground state, with core levels and field gradients, in VASP, 2 runs (174 atoms): 453 to 895 s each on 16 vCPUs (AMD EPYC).", "LAK ground state, with core levels and field gradients, in VASP (174 atoms): 841 s on 16 vCPUs (AMD EPYC).", "HSE06 ground state, with core levels and field gradients, in VASP (174 atoms): 3,329 s on 16 vCPUs (AMD EPYC)."]}